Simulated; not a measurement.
{"formula": "Ca2Pt3AgAl4", "space_group": "P-4m2", "property": "optical response and colour of a metal", "method": {"name": "r²SCAN", "program": "dft", "known_error": "In our tests on 21 metals, its reflectance near 633 nm missed the measured one by 4 percentage points in the median, but by 19 to 28 in copper, TiN and AuAl₂, and in an earlier test by 38 in VN."}, "notes": ["The spectrum is that of independent particles, without local fields or spin–orbit coupling. The free electrons' damping isn't calculated, but taken as 0.1 eV. The transitions between bands are smeared by 0.1 eV, and their lifetimes, which would smooth peaks and dips, are left out.", "A reflectance is a flat surface's at normal incidence, and the colour is that of its mirror reflection in daylight. They and ε are means over polarisations. The film is free-standing and has that mean ε, and the sunlight is AM1.5G. The sphere is far smaller than the wavelength, and a value for a range is a mean over photon energy.", "The lowest plasmon is taken as the first energy at which ε₁ rises through zero with an ε₂ under 2, or under 5 if that zero is sharp. The strongest peak of energy loss can lie far higher. Over 8 eV ε₁ often grazes zero, so the plasmon can be many eV wide, and another zero could have counted. Its energy hasn't been tested against measurement."], "structure": {"cell": {"a": 4.296, "c": 10.341}, "sites": [["Ca", "2g", 0, 0.5, 0.2506], ["Pt", "1a", 0, 0, 0], ["Pt", "2g", 0, 0.5, 0.6302], ["Ag", "1b", 0.5, 0.5, 0], ["Al", "1c", 0.5, 0.5, 0.5], ["Al", "1d", 0, 0, 0.5], ["Al", "2g", 0, 0.5, 0.8686]], "relaxed_in": "r²SCAN", "starting_structure": "a calculated one from the Alexandria database"}, "values": {"unscreened_plasma_energy_of_free_electrons_eV": 4.71, "least_unscreened_plasma_energy_over_polarisations_eV": 3.72, "polarisation_of_plasmon_and_onset": "across c", "lowest_plasmon_eV": 13.53, "interband_onset_eV": null, "reflectance_percent": {"450 nm": 63, "550 nm": 67, "633 nm": 74, "650 nm": 74}, "permittivity_at_633_nm": {"ε1": -14, "ε2": 11}, "interband_ε2": {"0.5 eV": 113, "0.75 eV": 66, "1 eV": 42, "1.25 eV": 29, "1.5 eV": 22, "2 eV": 10, "3 eV": 4.8, "5 eV": 6.3}, "plasmonic_quality_−ε1/ε2_at_633_nm": 1.3, "colour_CIELAB": {"L*": 86, "a*": 2, "b*": 5, "C*": 5}, "sunlight_absorbed_by_an_opaque_piece_percent": 27, "daylight_through_a_10_nm_film_percent": 36, "width_of_hyperbolic_range_eV": 0.0, "absorption_of_a_small_sphere_in_water_um2_per_um3": {"400 to 700 nm": 29, "700 to 1350 nm": 3.5}, "mean_interband_ε2_from_800_to_2500_nm": 49}, "ground_state": {"method": "r²SCAN", "program": "dft", "energy_above_hull_meV_per_atom": 35, "magnetic_order": "none"}, "notes_on_the_results": {"notes": ["The free electrons' plasma energy is 4.71 eV (5.1 across c and 3.7 along c). The plasmon is given for light polarised across c, where the crystal conducts best. That polarisation's ε₁ first rises through zero at 4.34 eV, but with an ε₂ of 4.7 that is too damped to count as a plasmon. With such a loss a zero counts only if its width is under a fifth of its energy, and this one's width is 3.13 eV. The lowest zero that is sharp, or has little loss, is the plasmon at 13.53 eV.", "Up to 8 eV, the mean ε₂ of the transitions between bands has a local peak of 6.3 at 5.0 eV. For light polarised across c, the ε₂ of the transitions between bands is already over 1 at 0.3 eV, the lowest energy that is looked at, so no onset is given. A clear window, in which it stays under 1 just above the plasmon, is looked for only where the plasmon lies under 5 eV.", "At 633 nm, depending on the polarisation, it reflects 70% across c and 80% along c, a contrast of 10 points.", "Between 0.5 and 5 eV, a small sphere of it in water absorbs with its most prominent peak at 3.18 eV, where its cross-section for each volume is 84 μm² per μm³ and ε is −2.8 + 2.8i for the polarisation that absorbs most. The sphere's plasmon needs ε₁ near −3.5 and a small ε₂.", "From 3.41 eV to 4.06 eV, ε₁ is negative for one polarisation and positive for another, and that is the widest of several such stretches. But to count as hyperbolic it has to be larger in size than ε₂ in both, and no such range is 0.05 eV wide. Within that stretch it comes nearest at 3.52 eV, where ε is −1.2 + 5.4i across c and 0.50 + 4.6i along c."]}, "run_times": {"this_property": ["r²SCAN single point with independent-particle optics (10 atoms, 294 k-points, 147-point k-mesh for the optics, 139 bands, k·p interpolation between the k-points): 77 s on 4 vCPUs (AMD EPYC)."]}}